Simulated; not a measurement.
{"formula": "Cr5Ge3", "space_group": "I4/mcm", "property": "relaxed structure and ground state", "method": {"name": "PBEsol", "program": "VASP 6.6.1", "in_general": "The crystal is relaxed with density functional theory in VASP, a plane-wave PAW code, using PBEsol, a GGA functional, with spin. DFT starts from a learned potential's guess (PET-MAD or PET-OMat) where that lies near the starting structure, and from the starting structure too where the guess goes far. A few collinear magnetic orders are tried wherever a moment survives, and the relaxation keeps the starting symmetry unless such an order lowers it. All this is at 0 K, for perfectly ordered crystals, without zero-point energy, spin–orbit coupling, a Hubbard U or long-range dispersion forces. VASP gives the energies, forces and stresses, and our own optimiser moves the atoms and the cell, with the stress corrected for the finite cutoff."}, "structure": {"cell": {"a": 9.203, "c": 4.646}, "sites": [["Cr", "4b", 0, 0.5, 0.25], ["Cr", "16k", 0.0786, 0.2351, 0], ["Ge", "4a", 0, 0, 0.25], ["Ge", "8h", 0.1666, 0.6666, 0]], "relaxed_in": "PBEsol", "starting_structure": "a calculated one from the Materials Project", "before_relaxation": {"space_group": "I4/mcm", "cell": {"a": 9.321, "c": 4.717}, "sites": [["Cr", "4b", 0, 0.5, 0.25], ["Cr", "16k", 0.0782, 0.2351, 0], ["Ge", "4a", 0, 0, 0.25], ["Ge", "8h", 0.1666, 0.6666, 0]]}}, "values": {"volume_Å3_per_atom": 12.3, "density_g_per_cm3": 8.07, "formation_energy_eV_per_atom": -0.038, "band_gap_eV": 0.0, "magnetic_order": "none"}, "notes_on_the_results": {"notes": ["Relaxed Cr₅Ge₃: space group I4/mcm, 16 atoms in the primitive cell, 12.30 Å³ per atom, 8.07 g/cm³", "Neighbours: Cr1 has 10 Cr (2 at 2.32 and 8 at 2.80 Å) and 4 Ge at 2.46 Å. Cr2 has 5 Cr (1 at 2.43, 2 at 2.74 and 2 at 2.80 Å) and 6 Ge (2 at 2.43, 2 at 2.56 and 2 at 2.62 Å). Ge1 has 2 Ge at 2.32 Å (180° apart) and 8 Cr at 2.56 Å. Ge2 has 10 Cr (4 at 2.43, 2 at 2.46 and 4 at 2.62 Å).", "Formation energy: −0.038 eV per atom, from bcc Cr (space group Im-3m) and Ge (space group Fd-3m).", "Magnetism: no moments.", "This is the lowest state found from 17 collinear starts. On the structure relaxed from parallel spins, rougher runs with fewer k-points give the states these energies in meV per magnetic atom, by the share of Cr2–Cr2 pairs that are opposed: no moments, 0; all at 2.43 Å, all at 2.74 Å and all at 3.09 Å (0.3 μB on Cr), +0.9. The atoms that count as magnetic here are 2/5 of the Cr.", "Band gap (PBEsol): none, so it is a metal. The density of states at the Fermi level, averaged over about 0.1 eV, is 0.88 per eV per atom."]}, "run_times": {"this_calculation": ["VASP, PBEsol single point, 21 runs: from 61 s (16 atoms, 160 k-points, light settings) to 62 min (32 atoms, 80 k-points, spin-polarised, light settings) on 32 vCPUs, summing to 4.7 h.", "The learned potential PET-OMat, finite-difference Hessian to precondition DFT's relaxation, 6 runs (16 atoms): 9 to 18 s each on 4 vCPUs (AMD EPYC), summing to 67 s.", "VASP, PBEsol relaxation, 6 runs (16 atoms): from 7.6 min (160 k-points, 5 steps) to 44 min (81 k-points, spin-polarised, 8 steps) on 32 vCPUs (AMD EPYC), summing to 2.7 h.", "VASP, PBEsol single point with band energies (16 atoms, 320 k-points, bands at 82 k-points): 8.8 min on 32 vCPUs (AMD EPYC).", "Together these used 242 vCPU-hours."]}}